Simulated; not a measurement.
{"formula": "C22H24N2NiO8", "space_group": "P-1", "property": "relaxed structure and formation energy", "method": {"name": "r²SCAN+rVV10", "program": "dft", "known_error": "On molecular and organic crystals with hydrogen in our tests, none with a Hubbard U, it put 14 formation energies 0.1 eV per atom below their measured enthalpies, and made volumes 5% too small, on average. Its competing phases and elements may have used one too. Put on one zero, their energies agreed within 0.13 meV per atom in nine of ten, but about one magnetic run in fifty ended in another state."}, "notes": ["The hull is built from a list of measured and predicted phases of these elements, in the same method. Most of those were relaxed by a learned potential and then loosely by DFT, which in a few left the potential's cell as it was.", "In our tests the cohesive energies of 22 transition metals missed by 0.4 eV per atom on average, and a compound carries its elements' errors in proportion.", "The formation energy leaves out zero-point energy, which matters with so much hydrogen.", "An organic compound can lie far above the hull and still keep, since its bonds change only over high barriers.", "The groups are judged by their atoms' distances, and leave out bonds to metals.", "A label such as H1 counts that element's sites, in the structure's order.", "The formation energy is relative to N₂ molecules, H₂ molecules, ferromagnetic fcc Ni, graphite and O₂ molecules.", "Our list of phases has no other structure of this formula, so none was compared.", "Without a U, the gap in r²SCAN+rVV10 of a compound with moments on an open d shell can be several times too narrow.", "r²SCAN+rVV10 can choose the wrong magnetic order, or give one to a crystal that really has none."], "caution": "Some of these results are doubtful; see the notes after them.", "structure": {"cell": {"a": 7.01, "b": 7.121, "c": 10.235, "alpha": 97.37, "beta": 101.53, "gamma": 97.97}, "sites": [["N", "2i", 0.1769, 0.0419, 0.1943], ["H", "2i", 0.0486, 0.092, 0.731], ["H", "2i", 0.0477, 0.5585, 0.749], ["H", "2i", 0.077, 0.6694, 0.0644], ["H", "2i", 0.1234, 0.384, 0.0519], ["H", "2i", 0.1612, 0.8768, 0.4845], ["H", "2i", 0.2545, 0.381, 0.3919], ["H", "2i", 0.2591, 0.3954, 0.8431], ["H", "2i", 0.3053, 0.8666, 0.9546], ["H", "2i", 0.3358, 0.0803, 0.9285], ["H", "2i", 0.3448, 0.8447, 0.6531], ["H", "2i", 0.4221, 0.1829, 0.1424], ["H", "2i", 0.4777, 0.4104, 0.6123], ["Ni", "1a", 0, 0, 0], ["C", "2i", 0.0275, 0.5309, 0.6401], ["C", "2i", 0.1085, 0.9619, 0.2913], ["C", "2i", 0.1433, 0.4337, 0.4398], ["C", "2i", 0.1743, 0.4623, 0.5813], ["C", "2i", 0.2287, 0.9452, 0.4125], ["C", "2i", 0.3557, 0.4228, 0.6622], ["C", "2i", 0.3701, 0.1128, 0.2196], ["C", "2i", 0.3803, 0.3971, 0.7916], ["C", "2i", 0.4322, 0.0108, 0.4373], ["C", "2i", 0.4356, 0.6449, 0.1274], ["C", "2i", 0.5009, 0.0986, 0.3371], ["O", "2i", 0.0434, 0.2837, 0.9794], ["O", "2i", 0.2352, 0.9634, 0.9126], ["O", "2i", 0.2705, 0.5884, 0.1539], ["O", "2i", 0.4577, 0.7387, 0.0324]], "relaxed_in": "r²SCAN+rVV10", "before_relaxation": {"source": "a measured one from the Crystallography Open Database", "space_group": "P-1", "cell": {"a": 7.087, "b": 7.361, "c": 10.418, "alpha": 95.51, "beta": 102.51, "gamma": 97.27}, "sites": [["N", "2i", 0.1792, 0.032, 0.1933], ["H", "2i", 0.0154, 0.1039, 0.7288], ["H", "2i", 0.0436, 0.5619, 0.727], ["H", "2i", 0.065, 0.678, 0.048], ["H", "2i", 0.109, 0.357, 0.042], ["H", "2i", 0.1832, 0.8755, 0.472], ["H", "2i", 0.2374, 0.3819, 0.4102], ["H", "2i", 0.2769, 0.4202, 0.8358], ["H", "2i", 0.291, 0.895, 0.948], ["H", "2i", 0.318, 0.065, 0.925], ["H", "2i", 0.3741, 0.8446, 0.6461], ["H", "2i", 0.4127, 0.1735, 0.1581], ["H", "2i", 0.4599, 0.416, 0.6287], ["Ni", "1a", 0, 0, 0], ["C", "2i", 0.0265, 0.5362, 0.6347], ["C", "2i", 0.117, 0.9485, 0.2881], ["C", "2i", 0.1414, 0.4296, 0.4472], ["C", "2i", 0.1716, 0.4646, 0.5844], ["C", "2i", 0.2352, 0.9347, 0.4085], ["C", "2i", 0.3539, 0.4261, 0.6684], ["C", "2i", 0.3665, 0.1094, 0.2216], ["C", "2i", 0.3804, 0.4047, 0.7946], ["C", "2i", 0.4324, 0.0085, 0.4365], ["C", "2i", 0.437, 0.6423, 0.1233], ["C", "2i", 0.4949, 0.0998, 0.3392], ["O", "2i", 0.0368, 0.2775, 0.9865], ["O", "2i", 0.2337, 0.9711, 0.916], ["O", "2i", 0.2732, 0.5802, 0.142], ["O", "2i", 0.4624, 0.7441, 0.0365]]}}, "values": {"formation_energy_eV_per_atom": -0.363, "energy_above_hull_meV_per_atom": 151, "cohesive_energy_eV_per_atom": 4.98, "band_gap_eV": 2.09, "gap_is_direct": false, "least_direct_gap_eV": 2.14, "density_g_per_cm3": 1.71, "volume_Å3_per_atom": 8.58, "magnetic_order": "ferromagnetic", "kind_of_order_is_decided_in_this_method": false, "net_moment_μB_per_formula_unit": 2.0, "covalent_groups_of_non_metals_per_formula_unit": {"C10H8N2": 1, "C12H8O4": 1, "H2O": 4}, "dimensions_of_bonding": 1, "is_polar": false, "nearest_neighbours_Å": {"H–O": 0.98, "H–C": 1.08, "C–O": 1.26, "C–C": 1.34, "N–C": 1.34, "Ni–O": 2.04}, "neighbours": {"N": "2 C at 1.34 Å (117° apart) and 1 Ni at 2.08 Å", "H1, H2, H5, H6, H7, H10, H11 and H12": "1 C at 1.08 to 1.09 Å", "H3, H4, H8 and H9": "1 O at 0.98 to 1.00 Å, facing 1 O at 1.65 to 1.74 Å (O–H···O 168 to 174°)", "Ni": "4 O (2 at 2.04 and 2 at 2.06 Å) and 2 N at 2.08 Å [NiO₄N₂ octahedron, angles 85 to 95°]", "C1, C3, C5, C6, C8 and C11": "1 H at 1.08 to 1.09 Å and 2 C at 1.34 to 1.48 Å (C–C–C 120 to 125°)", "C2 and C7": "1 H at 1.08 Å, 1 N at 1.34 Å and 1 C at 1.38 Å (N–C–C 123°)", "C4 and C9": "3 C at 1.40 to 1.48 Å", "C10": "2 O at 1.26 and 1.27 Å (124° apart) and 1 C at 1.48 Å", "O1 and O2": "2 H at 0.98 to 1.00 Å (105 to 109° apart) and 1 Ni at 2.04 to 2.06 Å", "O3 and O4": "1 C at 1.26 to 1.27 Å"}, "lowest_mixture_of_other_formulas": [{"formula": "C", "share_of_atoms": 0.377}, {"formula": "H2O", "space_group": "R-3", "share_of_atoms": 0.316, "formation_energy_eV_per_atom": -1.067, "structure_is_from": "the Materials Project"}, {"formula": "NH3·H2O", "space_group": "Pbca", "share_of_atoms": 0.246, "formation_energy_eV_per_atom": -0.675}, {"formula": "CH4", "space_group": "I-43m", "share_of_atoms": 0.044, "formation_energy_eV_per_atom": -0.258, "structure_is_from": "the Materials Project"}, {"formula": "Ni", "share_of_atoms": 0.018}], "energy_above_that_mixture_meV_per_atom": 151}, "measured": ["Measured at 223 K: a = 7.087 Å, b = 7.361 Å, c = 10.418 Å, α = 95.51°, β = 102.51° and γ = 97.27° (Li, Acta Crystallographica E, 2011; COD 2231853). The relaxed volume is 6.3% smaller. In the measured cell, the relaxed fractional coordinates put every atom but H within 0.14 Å of its measured place, and every H within 0.26 Å. A measured place of H is often rough, above all where it was found with X-rays, which hardly see H and put it too near the atom that it is bonded to."], "notes_on_the_results": {"notes": ["DFT reaches this structure both by itself and after a learned potential has taken the relaxation's first steps. No distortion of lower symmetry was looked for, except any that an order of spins or orbitals brings, so the crystal may be unstable against one.", "Another state ties with parallel spins, which are shown by convention.", "Its volume ends 6% smaller than in the measured structure from which it began. The calculation leaves out thermal and zero-point expansion.", "The strongest bonds, judged by their lengths, form chains and separate C₁₂H₈O₄ groups, and the shortest contact between those is H–O at 1.65 Å. Between atoms other than H it is O–O at 2.63 Å.", "The magnetic order is undecided, since the lowest states are too close to rank with confidence. The spins lie 7.0 Å or more apart and hardly couple, so they would be paramagnetic at all but the lowest temperatures.", "The band gap is indirect, from the zone-boundary point k = (0, 0.5, −0.5) to the zone-boundary point k = (−0.5, 0.5, 0.5). Both edges of the gap belong to the majority spin. The least direct gap within one spin lies at the zone-boundary point k = (−0.5, 0.5, 0.5). Here k is in the reciprocal axes of the conventional cell."]}, "run_times": {"relaxation_and_ground_state": ["The learned potential PET-OMat, first guess at the structure, which DFT may not use (57 atoms): 30 s on 4 vCPUs (AMD EPYC).", "r²SCAN+rVV10 single point, 17 runs: from 9 s (57 atoms, 18 k-points, spin-polarised, light settings) to 20 s (114 atoms, 12 k-points, spin-polarised, light settings) on 16 vCPUs (AMD EPYC), summing to 3.9 min.", "r²SCAN+rVV10 relaxation, 6 runs (spin-polarised): from 31 s (57 atoms, 12 k-points, 11 steps) to 75 s (114 atoms, 48 k-points, 2 steps) on 16 vCPUs (AMD EPYC), summing to 5.2 min.", "r²SCAN+rVV10 single point with band energies, 3 runs (57 atoms, 96 k-points, spin-polarised): from 53 s (bands at 45 k-points) to 69 s (bands at 109 k-points) on 16 vCPUs (AMD EPYC), summing to 3.0 min.", "Together these used 3.3 vCPU-hours."]}}